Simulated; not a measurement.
{"formula": "CdCl2", "space_group": "R-3m", "property": "refractive index and optical absorption", "method": {"name": "r²SCAN+rVV10 by independent particles, moved to HSE06's gap, without excitons, local fields, phonons or spin–orbit coupling", "program": "dft", "known_error": "In our tests on 54 crystals with direct gaps over 1.2 eV, it missed the refractive index measured below the gap by 3% on average, while Abbe numbers were about a quarter too high, and absorption near the edge was often only half the measured."}, "notes": ["Local fields would lower the index and the absorption most for light polarised perpendicular to its layers. In our tests on four layered semiconductors, that index less the one within the layers was 0.2 to 0.6 too high, so a large birefringence may be half the real one, and a small one many times too small or of the wrong sign.", "The onsets rest on HSE06's gap, which is too narrow in such halides, and leave out excitons, which lower a real edge and so take back part of that error. In our tests on five, that gap lay from 1.5 eV under the measured edge of absorption to 0.3 above it.", "The remaining notes are on the crystal's structure and ground state.", "The gap of a halide in r²SCAN+rVV10 is typically 25 to 35% too narrow, by our tests."], "values": {"refractive_index_at_long_wavelengths": 1.85, "electronic_permittivity": 3.41, "refractive_index_at_589_nm": 1.88, "refractive_index_at_589_nm_by_polarisation": {"across c": 1.89, "along c": 1.85}, "birefringence_at_long_wavelengths": 0.04, "birefringence_at_589_nm": 0.043, "abbe_number": 38, "onset_of_direct_absorption_at_1_per_μm_eV": 5.17, "onset_above_band_gap_eV": 0.25, "onset_of_direct_absorption_at_10_per_μm_eV": 5.85, "direct_absorption_at_589_nm_per_μm": 0, "efficiency_of_an_ideal_solar_cell_0.5_μm_thick_by_direct_absorption_percent": 0.0}, "measured": ["Measured: refractive index 1.85 (at 589 nm, middle principal value).", "Measured: refractive index 1.714 (at 589 nm, least principal value)."], "structure": {"cell": {"a": 3.833, "c": 17.45}, "sites": [["Cd", "3a", 0, 0, 0], ["Cl", "6c", 0, 0, 0.2511]], "relaxed_in": "r²SCAN+rVV10", "starting_structure": "a measured one from the Crystallography Open Database"}, "ground_state": {"method": "r²SCAN+rVV10", "program": "dft", "energy_above_hull_meV_per_atom": 0, "magnetic_order": "none"}, "notes_on_the_results": {"notes": ["Every transition is moved up by 0.81 eV, which makes the least direct gap 5.13 eV, as in HSE06. The band gap in HSE06 is 4.92 eV, and without phonons nothing is absorbed between the two.", "The transition across r²SCAN+rVV10's least direct gap, at Γ, is allowed: its Kane energy 2|p|²/m is 2.83 eV, as a mean over polarisations (0.00 across c and 8.5 along c). That is summed over the 3 transitions within about 0.03 eV of the lowest.", "Some polarisation reaches 1 per μm at 5.13 eV, and at 5.48 eV all of them do, a spread of 0.35 eV. By axis, it is first reached at 5.48 eV across c and 5.13 eV along c.", "Up to 12 eV, the mean ε₂, smoothed, has peaks of 5.3 at 7.8 eV, 6.1 at 9.1 eV and 5.2 at 11.2 eV."]}, "run_times": {"this_property": ["HSE06 single point with band energies (3 atoms, 108 k-points, bands at 3 k-points): 7 s on 16 vCPUs (AMD EPYC).", "r²SCAN+rVV10 single point with independent-particle optics, 2 runs (3 atoms, 256 k-points): 6 s (1 k-point for the optics, 8 empty bands) and 31 s (15 empty bands) on 4 vCPUs (AMD EPYC).", "Together these used 4.3 vCPU-minutes."]}}